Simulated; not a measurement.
{"material": "amorphous Al₈₈Ti₁₂ oxide", "family": "amorphous high-κ oxides", "design": {"base": "Al", "second": "Ti", "second_percent": 12, "third": null, "third_percent": 0, "fourth": null, "fourth_percent": 0, "nitrogen": 0}, "nominal_atomic_percent": {"Al": 34.38, "O": 60.94, "Ti": 4.69}, "method": "One cell of this glass, which learned potentials quenched from the melt and DFT then relaxed. One cell's values scatter about the glass's. Springs kept the hot anions from pairing. So fast a quench leaves more disorder than a real glass has, and the composition may really crystallise or unmix. VASP then calculated the cells in r²SCAN+rVV10 at one k-point, without spin. A cell counts as relaxed if no force is over 0.15 eV/Å. A learned potential proposes how the ions follow a strain or a field, and directions in which it slides are pinned. That can leave one cell's modulus a fifth too high. The moduli are Voigt's averages, an upper bound. Neighbours are counted within 1.32 times the cation's usual distance to its three nearest anions, and their means are over the cations. The mean bond length averages each kind of bond's median. The formation energy is from the elements' crystals and molecules, whose runs had their own cutoff and k-meshes, with no correction. The electrons' responses are plain r²SCAN's. The spectrum is of independent electrons on a finer mesh, with the empty bands raised by HSE06's shift. Tauc's line is fitted where α is 30,000 to 200,000 per cm, and no gap is given where it ends well below the cells' lowest transitions. The index is at 633 nm, from ε∞ in a finite field, with that spectrum's dispersion.", "check_against_measurements": {"summary": "Against measurements on dense films and bulk glasses of oxides and oxynitrides, this method's mean error, and its root-mean-square error in a change, were: density 1% low and 5% (45 cases); Young's modulus 18% low and 21% (29 cases); index 1% high and 3% (34 cases); dielectric constant κ 3% low and 37% (76 cases); Tauc gap 13% low and 23% (31 cases, and 1 with no value). Over amorphous materials of all sorts, they were 1% high and 2% for 50 bond lengths, and 1% high and 13% for 53 coordination numbers. No formation energy or thermal conductivity was compared.", "properties": {"density": {"bar": "met", "least_change_taken_as_resolved": "12%"}, "Young's modulus": {"bar": "missed, with an error in a change of 21% (23% among films), against a bar of 11% and 64% for predicting no change", "least_change_taken_as_resolved": "26%"}, "refractive index": {"bar": "missed, with an error in a change of 4.1% among films, against a bar of 3.5% and 19% for predicting no change", "least_change_taken_as_resolved": "7%"}, "dielectric constant κ": {"bar": "missed, with an error in a change of 37% (45% among films), against a bar of 15% and 90% for predicting no change", "least_change_taken_as_resolved": "57%"}, "Tauc gap": {"bar": "missed, with an error in a change of 23%, against a bar of 9% and 39% for predicting no change", "least_change_taken_as_resolved": "26%"}, "mean bond length": {"bar": "missed, with an error in a change of 2.7% among films, against a bar of 2% and 22% for predicting no change", "least_change_taken_as_resolved": "4%"}, "mean coordination number": {"bar": "missed, with an error in a change of 13% (15% among films), against a bar of 10% and 69% for predicting no change", "least_change_taken_as_resolved": "17%"}}}, "atoms_in_the_cell": {"Al": 34, "O": 61, "Ti": 5}, "density_g_per_cm3": 3.226, "youngs_modulus_gpa": 139.95, "mean_coordination": 4.667, "mean_bond_length_angstrom": 1.828, "formation_energy_ev_per_atom": -3.237, "static_dielectric_constant": 9.626, "refractive_index": 1.759, "tauc_gap_ev": 4.085, "bulk_modulus_gpa": 110.578, "shear_modulus_gpa": 54.284, "electronic_dielectric_constant": 3.024, "hse06_gap_between_levels_at_gamma_ev": 3.912, "failures": [], "structure_from_the_learned_potential": {"cubic_cell_side_angstrom": 10.315, "positions_angstrom": {"Al": [[9.123, 9.667, 10.011], [5.613, 2.358, 1.495], [8.049, 7.666, 1.229], [5.47, 4.413, 3.17], [0.275, 4.302, 5.621], [4.426, 1.111, 3.729], [8.604, 1.325, 1.545], [6.414, 5.092, 0.159], [8.921, 0.328, 7.456], [10.16, 4.065, 0.919], [4.933, 7.245, 1.473], [1.874, 6.957, 4.653], [1.712, 6.855, 7.533], [6.074, 10.079, 8.615], [8.897, 8.806, 3.888], [10.178, 2.998, 8.442], [6.486, 9.791, 5.447], [7.152, 4.889, 5.357], [0.276, 6.936, 2.052], [3.879, 5.878, 8.986], [3.965, 0.12, 0.873], [1.318, 1.223, 0.176], [6.652, 9.866, 2.096], [4.455, 1.615, 6.725], [1.541, 9.857, 3.028], [9.449, 1.129, 4.837], [3.501, 4.759, 5.821], [6.418, 7.227, 7.294], [8.829, 3.362, 3.282], [5.071, 6.787, 4.672], [9.328, 6.201, 9.576], [1.774, 4.541, 3.143], [3.053, 3.434, 0.75], [2.397, 3.608, 8.007]], "O": [[5.166, 6.32, 2.954], [9.742, 2.906, 4.905], [9.235, 7.936, 10.235], [3.221, 4.268, 2.252], [2.522, 7.119, 9.237], [0.097, 6.692, 8.193], [6.831, 3.597, 6.489], [5.896, 4.067, 1.452], [9.631, 4.273, 9.468], [3.641, 3.147, 6.783], [8.361, 9.669, 1.456], [4.098, 1.978, 0.639], [7.203, 9.415, 3.816], [9.034, 7.418, 2.749], [3.619, 8.412, 1.186], [10.133, 9.719, 8.444], [4.877, 8.632, 4.947], [0.085, 4.221, 2.793], [4.942, 6.123, 0.134], [1.006, 8.504, 1.662], [0.824, 6.365, 5.906], [3.223, 4.209, 9.497], [8.945, 5.184, 5.765], [7.334, 4.322, 3.701], [8.041, 0.408, 5.91], [8.75, 3.109, 1.423], [3.425, 6.533, 5.27], [2.069, 10.008, 9.571], [4.936, 0.058, 2.414], [8.793, 2.068, 7.993], [5.097, 2.595, 3.206], [1.986, 4.262, 4.864], [1.332, 2.95, 0.774], [0.219, 5.852, 0.708], [0.223, 0.676, 6.386], [9.078, 8.2, 5.549], [6.203, 9.024, 7.136], [9.912, 0.867, 0.343], [3.173, 0.432, 6.916], [7.83, 6.04, 0.444], [6.845, 1.195, 1.204], [1.403, 1.997, 8.736], [2.825, 0.522, 4.179], [1.507, 6.304, 3.112], [2.77, 5.376, 7.43], [5.06, 6.427, 7.864], [4.965, 9.886, 9.869], [0.78, 3.801, 7.215], [5.735, 1.406, 7.909], [10.215, 10.06, 3.791], [7.799, 10.161, 8.891], [6.626, 6.627, 5.598], [7.974, 6.743, 7.979], [5.062, 4.761, 4.909], [2.237, 0.434, 1.591], [6.551, 3.929, 9.207], [5.194, 0.801, 5.312], [8.527, 1.559, 3.316], [2.039, 8.586, 6.878], [2.103, 8.609, 4.221], [6.383, 8.207, 1.447]], "Ti": [[3.287, 9.432, 5.452], [9.28, 6.8, 6.621], [7.031, 2.796, 7.988], [1.399, 10.277, 7.61], [2.146, 8.418, 0.175]]}}, "structure_relaxed_by_dft": {"cubic_cell_side_angstrom": 10.316, "positions_angstrom": {"Al": [[9.122, 9.673, 10.008], [5.587, 2.366, 1.488], [8.039, 7.691, 1.218], [5.512, 4.413, 3.182], [0.281, 4.3, 5.632], [4.422, 1.106, 3.736], [8.587, 1.336, 1.535], [6.415, 5.087, 0.16], [8.935, 0.325, 7.454], [10.143, 4.078, 0.908], [4.92, 7.24, 1.473], [1.869, 6.947, 4.656], [1.723, 6.859, 7.542], [6.072, 10.079, 8.618], [8.891, 8.81, 3.892], [10.187, 3.003, 8.459], [6.498, 9.808, 5.448], [7.153, 4.885, 5.377], [0.26, 6.938, 2.052], [3.892, 5.87, 8.98], [3.945, 0.112, 0.865], [1.307, 1.214, 0.187], [6.633, 9.868, 2.096], [4.475, 1.618, 6.713], [1.54, 9.859, 3.043], [9.459, 1.134, 4.83], [3.514, 4.76, 5.809], [6.439, 7.236, 7.299], [8.841, 3.357, 3.279], [5.082, 6.797, 4.675], [9.313, 6.212, 9.562], [1.762, 4.548, 3.136], [3.03, 3.44, 0.729], [2.414, 3.617, 7.987]], "O": [[5.172, 6.319, 2.959], [9.761, 2.906, 4.906], [9.243, 7.944, 10.232], [3.184, 4.299, 2.211], [2.537, 7.1, 9.242], [0.11, 6.695, 8.202], [6.857, 3.59, 6.516], [5.914, 4.068, 1.462], [9.601, 4.288, 9.457], [3.65, 3.144, 6.762], [8.339, 9.667, 1.438], [4.075, 1.983, 0.626], [7.195, 9.418, 3.817], [9.025, 7.432, 2.743], [3.591, 8.398, 1.197], [10.151, 9.736, 8.448], [4.87, 8.639, 4.966], [0.079, 4.217, 2.782], [4.933, 6.108, 0.142], [1.002, 8.508, 1.676], [0.829, 6.357, 5.917], [3.227, 4.206, 9.479], [8.952, 5.179, 5.787], [7.351, 4.315, 3.72], [8.06, 0.41, 5.904], [8.737, 3.12, 1.412], [3.43, 6.531, 5.251], [2.077, 9.993, 9.602], [4.914, 0.056, 2.411], [8.818, 2.061, 7.992], [5.057, 2.607, 3.197], [1.988, 4.272, 4.859], [1.308, 2.958, 0.73], [0.216, 5.86, 0.703], [0.25, 0.671, 6.374], [9.081, 8.197, 5.549], [6.225, 9.028, 7.131], [9.904, 0.866, 0.347], [3.197, 0.422, 6.91], [7.818, 6.058, 0.433], [6.824, 1.201, 1.219], [1.409, 1.961, 8.722], [2.827, 0.502, 4.195], [1.482, 6.307, 3.118], [2.793, 5.385, 7.417], [5.095, 6.415, 7.879], [4.959, 9.878, 9.87], [0.791, 3.808, 7.232], [5.738, 1.398, 7.91], [10.212, 10.058, 3.794], [7.802, 10.168, 8.887], [6.636, 6.633, 5.605], [7.996, 6.742, 7.993], [5.091, 4.766, 4.922], [2.223, 0.45, 1.611], [6.537, 3.909, 9.222], [5.235, 0.832, 5.301], [8.547, 1.56, 3.308], [2.059, 8.579, 6.902], [2.073, 8.605, 4.236], [6.366, 8.207, 1.448]], "Ti": [[3.265, 9.401, 5.474], [9.296, 6.8, 6.627], [7.048, 2.776, 8.012], [1.413, 0.003, 7.619], [2.12, 8.389, 0.174]]}}, "run_times": ["melt and quench on the learned potential PET-MAD-S 1.6, 4 runs (100 atoms): 3,130 to 3,321 s each on 4 vCPUs (Intel Xeon).", "r²SCAN+rVV10 relaxation in VASP, 6 runs (97 to 100 atoms): 308 to 1,126 s each on 16 vCPUs (AMD EPYC).", "r²SCAN response to a field in VASP, 4 runs (97 to 100 atoms): 614 to 1,057 s each on 16 vCPUs (AMD EPYC, Intel Xeon).", "r²SCAN+rVV10 force constants in VASP, 4 runs (97 to 100 atoms): 489 to 650 s each on 16 vCPUs (AMD EPYC, Intel Xeon).", "r²SCAN+rVV10 elastic constants in VASP, 6 runs (97 to 100 atoms): 659 to 1,119 s each on 16 vCPUs (AMD EPYC, Intel Xeon).", "HSE06 levels in VASP, 4 runs (97 to 100 atoms): 71 to 108 s each on 16 vCPUs (AMD EPYC, Intel Xeon).", "r²SCAN optical spectrum in VASP, 4 runs (97 to 100 atoms): 251 to 524 s each on 16 vCPUs (AMD EPYC, Intel Xeon).", "melt and quench on the learned potential PET-MAD-S 1.6 (with VASP's single points, to correct its pressure), 2 runs (97 atoms): 5,460 to 5,465 s each on 4 vCPUs (AMD EPYC)."]}